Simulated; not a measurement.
{"material": "Pm-3n Mo₃Si(110) on Pm-3m ThTe(110)", "family": "joints between two conductors", "design": {"substrate": "ThTe", "film": "Mo3Si", "fit": 1}, "method": "One abrupt interface between two stoichiometric slabs in vacuum, at 0 K, with the film strained to the substrate. Indices are on the axes of each space group's standard setting. Each crystal was relaxed beforehand in r²SCAN+rVV10 in VASP. The learned potential PET-MAD ranked its faces and endings, and with D3 chose the arrangement, and but for magnetic metals and some other magnets set the film's thinning and inner displacements and each slab's far face, which DFT holds as they are. r²SCAN+rVV10 in our DFT code (PAW, 480 eV, dipole correction) relaxed up to 6 Å on each side of the interface, and the same atoms of each slab alone, for up to three pairs of endings. The values are those of the pair with the highest work of separation less the cost of its two cuts, which is the potential's less what the bare slabs gain in DFT.", "check_against_measurements": {"summary": "The works were compared with published values for 30 pairs. The 6 pairs of solid elements, whose values rest on estimated surface energies, were 0.27 J/m² off (root mean square), but the 24 of a metal on a carbide, nitride or boride, mostly measured as liquid drops and then raised by 28% (the median by which the solid metals' calculated surface energies exceed their liquids' measured surface tensions), were 1.3 J/m² too high on average, and their differences hardly beat predicting none (1.15 against 1.26 J/m²). The work functions of 41 faces, nearly all of elements, were 0.31 eV off, and 0.11 eV too low on average. Works between other compounds, and the distance, are unchecked. About a fifth of the library was added after this comparison: most of its magnets, ordered alloys and semimetals, every crystal of over 24 atoms, and those with Pr, Nd or a noble gas.", "properties": {"work of separation": {"bar": "missed, with an error in a change of 1.18 J/m², against a bar of 0.45 and 1.44 for predicting no change", "least_change_taken_as_resolved": "1.45 J/m²"}, "contact potential": {"bar": "missed, with an error in a change of 0.41 eV, against a bar of 0.30 and 0.82 for predicting no change", "least_change_taken_as_resolved": "0.45 eV"}}}, "warnings": ["Nothing tests how far the two crystals would react in time, or whether this interface could be grown. Other faces, endings or oxygen contents can give very different values."], "substrate": {"formula": "ThTe", "space_group": "Pm-3m", "lattice_lengths_A": [3.852, 3.852, 3.852], "face": "(110)", "cells_in_the_ending": 1, "outer_planes_before_relaxing": "ThTe, ThTe at 2.7 Å", "on_the_relaxed_bare_face": "each element's outermost atom lies at a depth of 0.0 Å for Te and 0.3 Å for Th", "bare_work_function_eV": 2.61}, "film": {"formula": "Mo3Si", "space_group": "Pm-3n", "lattice_lengths_A": [4.884, 4.884, 4.884], "face": "(110)", "cells_in_the_ending": 1, "outer_planes_before_relaxing": "Mo₂, Mo₂ at 0.9 Å, Mo₂ at 1.7 Å, Si₂ at 2.6 Å", "on_the_relaxed_bare_face": "each element's outermost atom lies at a depth of 0.0 Å for Mo and 2.6 Å for Si", "note": "The lattice lengths are the unstrained crystal's, and the bare levels the strained film's.", "bare_work_function_eV": 4.15}, "fit": "2 cells of Mo₃Si(110) on 3 of ThTe(110), with [1-10] along [1-11], in 63.0 Å² and 94 atoms; the film is strained by −3.4% and −3.4% in the plane and +2.4% along its normal", "values": {"work_of_separation_J_per_m2": 3.09, "shortest_distance_across_A": 2.74, "contact_potential_eV": 1.54}, "standard_errors": {}, "definitions": {"work_of_separation_J_per_m2": "The energy to part the interface into two relaxed slabs, with the film still strained.", "shortest_distance_across_A": "The shortest distance between an atom of the substrate and one of the film.", "contact_potential_eV": "The film's work function less the substrate's, on the bare faces that join."}, "search": ["the learned potential PET-MAD, with D3's dispersion, relaxed 30 placings of 3 pairs of endings, and has a work of separation of 3.30 J/m² for this one", "ThTe ends, before relaxing and in one cell of its face, in ThTe, ThTe at 2.7 Å", "Mo₃Si ends, before relaxing and in one cell of its face, in Mo₂, Mo₂ at 0.9 Å, Mo₂ at 1.7 Å, Si₂ at 2.6 Å"], "other_endings": ["in the same DFT with Mo₃Si ending in Si, Mo₂ at 0.9 Å, Mo₂ at 1.7 Å, Mo₂ at 2.6 Å (the cut goes through a plane of Si₂, and leaves it partly filled, with Si), which ranks 0.81 J/m² behind: contact potential +2.00 eV and work of separation 2.25 J/m², with a bare work function of 4.61 eV for Mo₃Si and Si–Th nearest across (its joined cell's furthest atom, of Th, moved 1.68 Å; less sure, for a rearranged joined cell and the start of a reaction or of mixing)", "in the same DFT with Mo₃Si ending in Si₂, Mo₂ at 0.9 Å, Mo₂ at 1.7 Å, Mo₂ at 2.6 Å, which ranks 1.07 J/m² behind: contact potential +1.97 eV and work of separation 2.02 J/m², with a bare work function of 4.58 eV for Mo₃Si and Si–Te nearest across (its joined cell's furthest atom, of Th, moved 0.56 Å)"], "bonding": "shortest distance across 2.74 Å (Mo–Te, the film's atom first); contacts within 1.17 times their covalent radii and 0.7 Å of both atoms' shortest: Mo–Te 6.4 per nm² at 2.74–2.79 Å, Mo–Th 22.2 per nm² at 2.97–3.76 Å", "structure": {"cell_A": [[3.852, 5.448, 0.0], [-7.704, 5.448, 0.0], [0.0, 0.0, 40.32]], "symbols": "Th Te Th Te Th Te Th Te Th Te Th Te Th Te Th Te Th Te Th Te Th Te Th Te Th Te Th Te Th Te Si Si Mo Mo Mo Mo Mo Mo Si Si Mo Mo Mo Mo Mo Mo Si Si Mo Mo Mo Mo Mo Mo Si Si Mo Mo Mo Mo Mo Mo Si Si Mo Mo Mo Mo Mo Mo Si Si Mo Mo Mo Mo Mo Mo Si Si Mo Mo Mo Mo Mo Mo Si Si Mo Mo Mo Mo Mo Mo", "substrate_atoms": 30, "positions_from_the_learned_potential_A": [[-3.87, 5.46, 7.4], [-1.94, 8.18, 7.06], [-3.86, 8.17, 9.88], [-1.93, 5.45, 9.94], [-3.85, 5.45, 12.61], [-1.93, 8.17, 12.61], [-3.86, 8.16, 15.23], [-1.93, 5.45, 15.33], [-3.81, 5.13, 18.36], [-2.09, 8.18, 17.87], [3.84, 5.46, 7.4], [1.92, 2.73, 7.06], [-0.01, 2.73, 9.88], [-5.78, 5.45, 9.94], [0.0, 0.0, 12.61], [1.93, 2.72, 12.61], [0.03, 2.71, 15.22], [-5.78, 5.44, 15.35], [3.83, 5.46, 18.33], [-5.76, 8.13, 17.91], [-0.01, 5.46, 7.4], [-1.94, 2.73, 7.06], [-0.01, 8.17, 9.88], [1.92, 5.45, 9.94], [0.0, 5.45, 12.61], [-1.93, 2.72, 12.61], [-0.01, 8.16, 15.31], [1.93, 5.43, 15.36], [-0.02, 5.75, 18.42], [-1.75, 2.72, 17.79], [-0.02, 1.92, 33.26], [0.02, 6.06, 33.26], [-2.35, 2.72, 32.66], [2.34, 5.27, 32.66], [-0.0, 4.0, 31.63], [-1.93, 5.36, 31.63], [0.52, 6.78, 30.8], [-0.53, 1.21, 30.81], [1.92, 4.68, 29.92], [-1.93, 3.32, 29.92], [-0.49, 5.36, 29.05], [0.48, 2.63, 29.05], [1.92, 6.72, 28.17], [-0.01, 8.08, 28.17], [-1.45, 4.0, 27.28], [1.43, 3.99, 27.27], [-0.01, 1.95, 26.4], [-0.01, 6.04, 26.4], [-2.43, 2.62, 25.53], [2.41, 5.36, 25.53], [-0.01, 4.0, 24.65], [-1.93, 5.36, 24.63], [0.46, 6.71, 23.75], [-0.49, 1.29, 23.79], [1.89, 4.66, 22.94], [-1.93, 3.33, 22.9], [-0.5, 5.32, 21.91], [0.49, 2.67, 21.98], [1.9, 6.67, 21.22], [-0.0, 8.08, 21.19], [-1.58, 3.8, 20.27], [1.68, 4.07, 20.28], [-3.87, 4.65, 33.26], [-3.83, 8.79, 33.26], [-6.2, 5.44, 32.66], [-1.51, 7.99, 32.66], [-3.86, 6.72, 31.63], [-5.78, 8.08, 31.63], [-3.33, 9.5, 30.8], [-4.38, 3.94, 30.81], [-1.93, 7.4, 29.92], [-5.78, 6.04, 29.92], [-4.34, 8.08, 29.05], [-3.38, 5.36, 29.05], [-1.93, 9.44, 28.17], [-3.86, 10.81, 28.17], [-5.3, 6.72, 27.28], [-2.42, 6.72, 27.27], [-3.86, 4.68, 26.4], [-3.86, 8.76, 26.4], [-6.27, 5.35, 25.53], [-1.44, 8.09, 25.53], [-3.85, 6.72, 24.65], [-5.78, 8.08, 24.65], [-3.37, 9.42, 23.78], [-4.33, 4.01, 23.74], [-1.93, 7.39, 22.89], [-5.75, 6.06, 22.93], [-4.35, 8.04, 21.98], [-3.37, 5.38, 21.92], [-1.91, 9.49, 21.19], [-3.86, 10.8, 21.37], [-5.54, 6.67, 20.26], [-2.28, 6.89, 20.27]], "relaxed_positions_A": [[-3.87, 5.46, 7.4], [-1.94, 8.18, 7.06], [-3.86, 8.17, 9.88], [-1.93, 5.45, 9.94], [-3.85, 5.45, 12.61], [-1.93, 8.17, 12.61], [-3.85, 8.15, 15.3], [-1.93, 5.44, 15.29], [-3.83, 5.19, 18.42], [-2.05, 8.2, 17.88], [3.84, 5.46, 7.4], [1.92, 2.73, 7.06], [-0.01, 2.73, 9.88], [-5.78, 5.45, 9.94], [0.0, 0.0, 12.61], [1.93, 2.72, 12.61], [0.01, 2.72, 15.29], [-5.78, 5.44, 15.31], [3.84, 5.45, 18.33], [-5.77, 8.15, 17.91], [-0.01, 5.46, 7.4], [-1.94, 2.73, 7.06], [-0.01, 8.17, 9.88], [1.92, 5.45, 9.94], [0.0, 5.45, 12.61], [-1.93, 2.72, 12.61], [-0.01, 8.16, 15.32], [1.92, 5.44, 15.31], [-0.02, 5.66, 18.44], [-1.81, 2.68, 17.83], [-0.02, 1.94, 33.35], [0.02, 6.08, 33.35], [-2.35, 2.73, 32.75], [2.34, 5.28, 32.75], [-0.01, 4.01, 31.72], [-1.93, 5.37, 31.72], [0.52, 6.79, 30.9], [-0.53, 1.23, 30.9], [1.92, 4.69, 30.02], [-1.93, 3.33, 30.02], [-0.49, 5.37, 29.15], [0.47, 2.64, 29.15], [1.92, 6.73, 28.26], [-0.01, 8.09, 28.26], [-1.45, 4.01, 27.37], [1.43, 4.0, 27.37], [-0.01, 1.97, 26.49], [-0.01, 6.05, 26.49], [-2.42, 2.63, 25.61], [2.41, 5.38, 25.61], [-0.01, 4.01, 24.73], [-1.94, 5.37, 24.72], [0.45, 6.71, 23.82], [-0.49, 1.32, 23.84], [1.89, 4.67, 22.99], [-1.94, 3.35, 22.98], [-0.52, 5.33, 21.96], [0.49, 2.69, 21.99], [1.9, 6.69, 21.3], [-0.01, 8.09, 21.27], [-1.53, 3.74, 20.34], [1.72, 4.09, 20.3], [-3.88, 4.66, 33.35], [-3.84, 8.8, 33.35], [-6.2, 5.46, 32.75], [-1.51, 8.0, 32.75], [-3.86, 6.73, 31.72], [-5.78, 8.09, 31.72], [-3.34, 9.51, 30.9], [-4.38, 3.95, 30.9], [-1.93, 7.41, 30.02], [-5.79, 6.05, 30.02], [-4.34, 8.09, 29.15], [-3.38, 5.37, 29.15], [-1.93, 9.46, 28.26], [-3.86, 10.82, 28.26], [-5.3, 6.74, 27.37], [-2.42, 6.73, 27.37], [-3.86, 4.69, 26.49], [-3.86, 8.77, 26.49], [-6.28, 5.36, 25.61], [-1.45, 8.11, 25.61], [-3.86, 6.73, 24.73], [-5.79, 8.09, 24.73], [-3.38, 9.42, 23.84], [-4.33, 4.03, 23.82], [-1.94, 7.39, 22.97], [-5.75, 6.08, 22.98], [-4.35, 8.06, 21.99], [-3.36, 5.4, 21.95], [-1.92, 9.5, 21.27], [-3.86, 10.82, 21.41], [-5.59, 6.69, 20.28], [-2.27, 6.94, 20.34]], "largest_force_eV_per_A": 0.079}, "run_times": ["structure search with the learned potential PET-MAD and D3 (94 atoms): 164 s on 16 vCPUs (Intel Xeon).", "r²SCAN+rVV10 relaxation of a slab in our DFT code, 7 runs (30 to 94 atoms): 32 to 422 s each on 16 vCPUs (AMD EPYC, Intel Xeon).", "r²SCAN+rVV10 single point of a slab in our DFT code, 7 runs (30 to 94 atoms): 40 to 339 s each on 16 vCPUs (AMD EPYC, Intel Xeon)."]}